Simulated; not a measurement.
{"formula": "RbNa2AsS4", "space_group": "I-42m", "property": "refractive index and optical absorption", "method": {"name": "r²SCAN+rVV10 by independent particles, moved to HSE06's gap, without excitons, local fields, phonons or spin–orbit coupling", "program": "dft", "known_error": "In our tests on 54 crystals with direct gaps over 1.2 eV, it missed the refractive index measured below the gap by 3% on average, while Abbe numbers were about a quarter too high, and absorption near the edge was often only half the measured."}, "notes": ["The onsets share the error of HSE06's gap. In our tests on 150 semiconductors to which it gave 1 to 4 eV, HSE06 missed the measured gap by 0.3 eV on average, and was up to about 1 eV too narrow in ionic ones.", "Coordinates of k are in the reciprocal axes of the conventional cell.", "The remaining notes are on the crystal's structure and ground state.", "The gap in r²SCAN+rVV10 is typically 20 to 30% too narrow, by our tests."], "values": {"refractive_index_at_long_wavelengths": 1.96, "electronic_permittivity": 3.85, "refractive_index_at_589_nm": 2.03, "refractive_index_at_589_nm_by_polarisation": {"across c": 2.04, "along c": 2.01}, "birefringence_at_long_wavelengths": 0.028, "birefringence_at_589_nm": 0.031, "abbe_number": 20, "onset_of_direct_absorption_at_1_per_μm_eV": 3.83, "onset_above_band_gap_eV": 0.62, "onset_of_direct_absorption_at_10_per_μm_eV": 4.34, "direct_absorption_at_589_nm_per_μm": 0, "efficiency_of_an_ideal_solar_cell_0.5_μm_thick_by_direct_absorption_percent": 0.6}, "structure": {"cell": {"a": 7.115, "c": 8.306}, "sites": [["Rb", "2a", 0, 0, 0], ["Na", "4d", 0, 0.5, 0.25], ["As", "2b", 0, 0, 0.5], ["S", "8i", 0.1794, 0.1794, 0.3544]], "relaxed_in": "r²SCAN+rVV10", "starting_structure": "a calculated one from the Alexandria database"}, "ground_state": {"method": "r²SCAN+rVV10", "program": "dft", "energy_above_hull_meV_per_atom": 8, "magnetic_order": "none"}, "notes_on_the_results": {"notes": ["Every transition is moved up by 0.84 eV, which makes the least direct gap 3.21 eV, as in HSE06. That is also its band gap.", "The transition across r²SCAN+rVV10's least direct gap, at the zone-boundary point k = (0, 0, 1), is forbidden or nearly so: its Kane energy 2|p|²/m is under 0.01 eV. The first transition at that point whose mean Kane energy is 1 eV or more lies 2.45 eV higher.", "Direct absorption that is under 1 per μm, but can still matter in a thick piece, begins at the least direct gap of 3.21 eV.", "The polarisations' onsets lie close together: their spread, from where one reaches 1 per μm to where all do, is 0.03 eV.", "Up to 10 eV, the mean ε₂, smoothed, has peaks of 3.2 at 4.6 eV, 6.5 at 6.5 eV and 6.8 at 9.4 eV."]}, "run_times": {"this_property": ["HSE06 single point with band energies (8 atoms, 75 k-points, bands at 1 k-point): 43 s on 16 vCPUs (AMD EPYC).", "r²SCAN+rVV10 single point with independent-particle optics, 2 runs (8 atoms, 72 k-points): 18 s (1 k-point for the optics, 15 empty bands) and 2.6 min (39 empty bands) on 4 vCPUs (Intel Xeon).", "Together these used 23 vCPU-minutes."]}}